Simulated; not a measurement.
{"formula": "CsCa(CO3)F", "space_group": "P-62m", "property": "Seebeck coefficient against doping and temperature", "of": {"carriers": "holes"}, "method": {"name": "Boltzmann equation at a constant relaxation time, on HSE06's bands with spin–orbit coupling, as our own script fitted them to its levels and r²SCAN's", "program": "The DFT code and BoltzTraP2 26.3.1", "known_error": "In our only tests with gaps over 1 eV in r²SCAN, on three oxides and TiCoSb, whose gaps reach 2.2 eV, it fell short of all 14 measured coefficients, typically by a third. Our checks add no k-points between the lines that a note describes, so a value can occasionally be off by several times what they show, above all where many bands cross near an edge, as in a supercell."}, "notes": ["Each mass is that of one parabolic band with as many holes and the same conductivity or Seebeck coefficient.", "The values without an axis are for grains of all orientations side by side.", "While one sign of carrier conducts, the coefficient depends on how the relaxation time changes with energy, and not on its length. The second set of values has scattering in proportion to the density of states, which in doped crystals missed measurements by more, nearly always falling short, and sometimes had the wrong sign.", "The highest power factor is sought among the dopings of 10¹⁷ to 10²¹ per cm³ that give the coefficient the carriers' own sign, and leave the Fermi level within 0.5 eV of the gap.", "Doping only moves the Fermi level in the static crystal's bands, which is crude at 10²¹ per cm³. Phonon drag and polarons are left out, and whether the crystal can be so doped or so heated isn't calculated.", "The remaining notes are on the crystal's structure and ground state.", "The gap in r²SCAN is typically 20 to 30% too narrow, by our tests."], "caution": "Some of these results are doubtful; see the notes after them.", "structure": {"cell": {"a": 9.282, "c": 4.549}, "sites": [["Cs", "3f", 0.279, 0, 0], ["Ca", "3g", 0.6135, 0, 0.5], ["C", "1b", 0, 0, 0.5], ["C", "2d", "1/3", "2/3", 0.5], ["O", "3g", 0.8614, 0, 0.5], ["O", "6k", 0.2068, 0.5183, 0.5], ["F", "3f", 0.6158, 0, 0]], "relaxed_in": "r²SCAN", "starting_structure": "a measured one from the Crystallography Open Database"}, "values": {"net_doping_per_cm3": [1e+18, 1e+19, 1e+20, 1e+21], "seebeck_coefficient_microvolt_per_K": {"300 K": [687, 489, 292, 100], "600 K": [727, 529, 330, 122], "900 K": [737, 539, 339, 129]}, "seebeck_coefficient_with_scattering_by_density_of_states_microvolt_per_K": {"300 K": [634, 436, 240, 60], "600 K": [700, 501, 303, 101], "900 K": [721, 523, 324, 116]}, "seebeck_coefficient_by_axis_microvolt_per_K": {"a": {"300 K": [685, 487, 290, 96], "600 K": [724, 526, 327, 119], "900 K": [735, 537, 337, 127]}, "c": {"300 K": [704, 506, 310, 128], "600 K": [746, 547, 348, 142], "900 K": [751, 552, 353, 143]}}, "conductivity_over_relaxation_time_1e18_per_ohm_m_s": {"300 K": [0.0043, 0.043, 0.42, 3.2], "600 K": [0.0024, 0.024, 0.24, 1.9], "900 K": [0.0016, 0.016, 0.16, 1.3]}, "conductivity_over_relaxation_time_by_axis_1e18_per_ohm_m_s": {"a": {"300 K": [0.0057, 0.057, 0.56, 4.2], "600 K": [0.0032, 0.032, 0.31, 2.5], "900 K": [0.0021, 0.021, 0.21, 1.7]}, "c": {"300 K": [0.0014, 0.014, 0.14, 1.1], "600 K": [0.00092, 0.0092, 0.091, 0.79], "900 K": [0.00067, 0.0067, 0.066, 0.57]}}, "fermi_level_below_the_valence_band_top_eV": {"300 K": [-0.15, -0.09, -0.03, 0.05], "600 K": [-0.36, -0.24, -0.12, 0.01], "900 K": [-0.58, -0.4, -0.22, -0.03]}, "conductivity_mass_in_electron_masses": {"300 K": [6.6, 6.6, 6.8, 8.9], "600 K": [12, 12, 12, 15], "900 K": [17, 17, 18, 21]}, "seebeck_mass_in_electron_masses": {"300 K": [4.5, 4.5, 4.4, 3.6], "600 K": [3.1, 3.1, 3.0, 2.3], "900 K": [2.2, 2.2, 2.2, 1.7]}, "highest_power_factor_over_relaxation_time_1e10_W_per_m_K2_s": {"300 K": 4.7, "600 K": 3.8, "900 K": 2.8}, "doping_at_that_power_factor_per_cm3": {"300 K": 4e+20, "600 K": 4e+20, "900 K": 4e+20}, "seebeck_coefficient_at_that_power_factor_microvolt_per_K": {"300 K": 186, "600 K": 201, "900 K": 206}, "gap_of_these_bands_eV": 6.38}, "ground_state": {"method": "r²SCAN", "program": "dft", "energy_above_hull_meV_per_atom": 0, "magnetic_order": "none"}, "notes_on_the_results": {"notes": ["The holes are so heavy that they may hop rather than move in bands, which the calculation assumes.", "The bands are r²SCAN's, corrected by a fit to HSE06's own levels at 36 k-points. Near the edges the fit misses a point that is left out of it by about 1 meV, on average.", "The bands have a gap of 6.38 eV, against a gap of 5.21 eV in r²SCAN with spin–orbit coupling.", "Within 0.3 eV of their top, the valence bands have maxima at Γ (one valley).", "The sums count the calculated bands' states within 1.2 eV of the band edges, with BoltzTraP2's limit on the Fermi function's argument (fd._FD_XMAX) set to 60. For the second set, our script finds the mean squared velocity at each energy in bins of 0.005 meV, on up to eight randomly shifted k-meshes.", "BoltzTraP2 interpolated the bands from 126 k-points that symmetry leaves distinct, and misses further points near the edges by about 1 meV. The crystal's lattice planes lie up to 8.0 Å apart, so each k-point near a band edge was put on a line of 16 across the zone, at right angles to those planes. As a check, the sums were repeated with lines of half as many, with other random shifts. That changes the given tables of Seebeck coefficients and conductivities by 1% or less, with a coefficient's size taken as at least 86 μV/K and at most 500."]}, "run_times": {"this_property": ["r²SCAN+SOC single point with band energies, 4 runs (21 atoms, 45 k-points): from 18 s (bands at 6 k-points) to 46 s (bands at 37 k-points) on 16 vCPUs, summing to 1.9 min.", "Gaussian-process model of a hybrid's correction to the bands, 3 runs: 1 s each on 4 vCPUs, summing to 3 s.", "HSE06+SOC single point with band energies, 3 runs (21 atoms, 16 k-points, light settings): from 2.5 min (bands at 9 k-points) to 3.9 min (bands at 12 k-points) on 32 vCPUs (AMD EPYC), summing to 9.2 min.", "r²SCAN+SOC single point with band energies (21 atoms, 45 k-points, bands at 96 k-points): 2.7 min on 16 vCPUs (Intel Xeon).", "BoltzTraP2, band interpolation and Boltzmann transport, 2 runs (21 atoms, 18 bands): 16 s (72 irreducible k-points) and 23 s (126 irreducible k-points) on 4 vCPUs (AMD EPYC).", "BoltzTraP2, band interpolation and search for valleys (21 atoms, 18 bands, 36 irreducible k-points): 2 s on 4 vCPUs (AMD EPYC).", "Together these used 6.1 vCPU-hours."]}}